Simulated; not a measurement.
{"formula": "KY(SO4)2", "space_group": "R-3", "property": "refractive index and optical absorption", "method": {"name": "r²SCAN by independent particles, moved to HSE06's gap, without excitons, local fields, phonons or spin–orbit coupling", "program": "dft", "known_error": "In our tests on 54 crystals with direct gaps over 1.2 eV, it missed the refractive index measured below the gap by 3% on average, while Abbe numbers were about a quarter too high, and absorption near the edge was often only half the measured."}, "notes": ["The onsets share the error of HSE06's gap. In our tests on 19 crystals other than halides to which it gave over 6 eV, HSE06 missed the measured gap, mostly an edge of absorption, by 0.65 eV on average, and was usually too narrow.", "Coordinates of k are in the reciprocal axes of the conventional cell.", "The remaining notes are on the crystal's structure and ground state.", "The gap in r²SCAN is typically 20 to 30% too narrow, by our tests."], "caution": "The crystal's structure or ground state is in some doubt; see the notes after the results.", "structure": {"cell": {"a": 5.096, "c": 22.953}, "sites": [["K", "3a", 0, 0, 0], ["Y", "3b", 0, 0, 0.5], ["S", "6c", 0, 0, 0.2482], ["O", "6c", 0, 0, 0.3111], ["O", "18f", 0.0158, 0.2811, 0.225]], "relaxed_in": "r²SCAN", "starting_structure": "a calculated one, made by putting other elements into a structure from the Materials Project or the Crystallography Open Database and relaxing it with the learned potential PET-OMat"}, "values": {"refractive_index_at_long_wavelengths": 1.59, "electronic_permittivity": 2.53, "refractive_index_at_589_nm": 1.6, "refractive_index_at_589_nm_by_polarisation": {"across c": 1.6, "along c": 1.61}, "birefringence_at_long_wavelengths": 0.014, "birefringence_at_589_nm": 0.014, "abbe_number": 76, "onset_of_direct_absorption_at_1_per_μm_eV": 7.79, "onset_above_band_gap_eV": 0.1, "onset_of_direct_absorption_at_10_per_μm_eV": 7.84, "direct_absorption_at_589_nm_per_μm": 0, "efficiency_of_an_ideal_solar_cell_0.5_μm_thick_by_direct_absorption_percent": 0.0}, "ground_state": {"method": "r²SCAN", "program": "dft", "energy_above_hull_meV_per_atom": 19, "magnetic_order": "none"}, "notes_on_the_results": {"notes": ["Every transition is moved up by 1.30 eV, which makes the least direct gap 7.79 eV, as in HSE06. The band gap in HSE06 is 7.69 eV, and without phonons nothing is absorbed between the two.", "The transition across r²SCAN's least direct gap, at a point near k = (0.43, 0.08, 1.05), is weak: its Kane energy 2|p|²/m is 0.22 eV, as a mean over polarisations (0.01 across c and 0.64 along c). The first transition at that point whose mean Kane energy is 1 eV or more lies 2.17 eV higher. But absorption is strong just above that gap, so the transition across the least direct gap doesn't describe the edge.", "The polarisations' onsets lie close together: their spread, from where one reaches 1 per μm to where all do, is 0.02 eV.", "Up to 15 eV, the mean ε₂, smoothed by 0.1 eV, has peaks of 1.6 at 8.5 eV, 3.1 at 10.3 eV, 4.0 at 11.9 eV and 2.5 at 13.8 eV.", "The remaining notes are on the crystal's structure and ground state.", "The crystal lies 19 meV per atom above another structure of this formula, one built by analogy with a form of KNdS₂O₈, in space group P-1."]}, "run_times": {"this_property": ["HSE06 single point with band energies (12 atoms, 32 k-points, bands at 1 k-point): 6 s on 16 vCPUs (Intel Xeon 6975P-C).", "r²SCAN single point with independent-particle optics (12 atoms, 108 k-points, 85 bands, k·p interpolation between the k-points): 32 s on 4 vCPUs (Intel Xeon).", "r²SCAN single point with independent-particle optics (12 atoms, 108 k-points, 1 k-point for the optics, 31 empty bands): 16 s on 4 vCPUs (Intel Xeon).", "Together these used 4.8 vCPU-minutes."]}}